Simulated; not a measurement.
{"formula": "AgI3O8", "space_group": "Pnc2", "property": "electric field gradients and quadrupole couplings", "method": {"name": "r²SCAN", "program": "dft", "known_error": "In our tests on 74 crystals, 83 quadrupole couplings of various elements lay typically 10% from the measured ones, and within 25% four times in five, though small ones can be far off."}, "notes": ["The gradients are for atoms at rest. Vzz is the tensor's principal value of largest size. A coupling is the size of eQVzz/h, for the isotope's tabulated quadrupole moment Q (Stone, IAEA, INDC(NDS)-0833, 2021). A site's number counts its element's sites in the structure's order.", "Spin–orbit coupling is left out, which can move the gradients at and beside I. In our tests it moved some heavy elements' by next to nothing, and Bi's in Bi₂Se₃ by over half.", "The remaining notes are on the crystal's structure and ground state.", "r²SCAN puts Cu's and Ag's filled d levels too high, so such a compound's gap is typically 0.8 to 1.5 eV too narrow, and can close.", "With spin–orbit coupling a gap in r²SCAN is usually too narrow, so it needn't be nearer the real one than the gap without."], "caution": "Some of these results are doubtful; see the notes after them.", "values": {"sites": {"Ag1": {"Vzz_1e21_V_per_m2": -1.71, "asymmetry": 0.73}, "Ag2": {"Vzz_1e21_V_per_m2": -1.78, "asymmetry": 0.98}, "I1": {"Vzz_1e21_V_per_m2": -61.9, "asymmetry": 0.55, "Vzz_axis": "along c", "isotope": "127I", "quadrupole_coupling_size_MHz": 1030, "highest_NQR_line_MHz": 293}, "I2": {"Vzz_1e21_V_per_m2": -61.5, "asymmetry": 0.48, "Vzz_axis": "along c", "isotope": "127I", "quadrupole_coupling_size_MHz": 1023, "highest_NQR_line_MHz": 294}, "I3": {"Vzz_1e21_V_per_m2": -55.9, "asymmetry": 0.53, "Vzz_axis": "at 49° to its shortest bond (to O)", "isotope": "127I", "quadrupole_coupling_size_MHz": 930, "highest_NQR_line_MHz": 266}, "I4": {"Vzz_1e21_V_per_m2": -58.2, "asymmetry": 0.62, "Vzz_axis": "at 48° to its shortest bond (to O)", "isotope": "127I", "quadrupole_coupling_size_MHz": 968, "highest_NQR_line_MHz": 273}, "O1": {"Vzz_1e21_V_per_m2": 15.7, "asymmetry": 0.1, "isotope": "17O", "quadrupole_coupling_size_MHz": 9.73, "highest_NQR_line_MHz": 2.91}, "O2": {"Vzz_1e21_V_per_m2": 14.0, "asymmetry": 0.19, "isotope": "17O", "quadrupole_coupling_size_MHz": 8.65, "highest_NQR_line_MHz": 2.58}, "O3": {"Vzz_1e21_V_per_m2": 14.0, "asymmetry": 0.24, "isotope": "17O", "quadrupole_coupling_size_MHz": 8.68, "highest_NQR_line_MHz": 2.57}, "O4": {"Vzz_1e21_V_per_m2": 12.5, "asymmetry": 0.85, "isotope": "17O", "quadrupole_coupling_size_MHz": 7.71, "highest_NQR_line_MHz": 2.09}, "O5": {"Vzz_1e21_V_per_m2": 15.1, "asymmetry": 0.06, "isotope": "17O", "quadrupole_coupling_size_MHz": 9.33, "highest_NQR_line_MHz": 2.8}, "O6": {"Vzz_1e21_V_per_m2": 16.0, "asymmetry": 0.16, "isotope": "17O", "quadrupole_coupling_size_MHz": 9.89, "highest_NQR_line_MHz": 2.95}, "O7": {"Vzz_1e21_V_per_m2": 12.2, "asymmetry": 0.98, "isotope": "17O", "quadrupole_coupling_size_MHz": 7.54, "highest_NQR_line_MHz": 2.0}, "O8": {"Vzz_1e21_V_per_m2": 15.5, "asymmetry": 0.09, "isotope": "17O", "quadrupole_coupling_size_MHz": 9.57, "highest_NQR_line_MHz": 2.87}}}, "structure": {"cell": {"a": 8.19, "b": 8.168, "c": 11.74}, "sites": [["Ag", "2a", 0, 0, 0], ["Ag", "2b", 0.5, 0, 0.028], ["I", "2a", 0, 0, 0.5731], ["I", "2b", 0.5, 0, 0.4507], ["I", "4c", 0.2542, 0.2192, 0.8221], ["I", "4c", 0.2717, 0.7445, 0.705], ["O", "4c", 0.0526, 0.1655, 0.67], ["O", "4c", 0.079, 0.2454, 0.4124], ["O", "4c", 0.2348, 0.5689, 0.6152], ["O", "4c", 0.2336, 0.5903, 0.0877], ["O", "4c", 0.2755, 0.0031, 0.8461], ["O", "4c", 0.3331, 0.5445, 0.8531], ["O", "4c", 0.4188, 0.2387, 0.4379], ["O", "4c", 0.4876, 0.7382, 0.1822]], "relaxed_in": "r²SCAN", "starting_structure": "a measured one from the Crystallography Open Database"}, "ground_state": {"method": "r²SCAN", "program": "dft", "energy_above_hull_meV_per_atom": 0, "magnetic_order": "none"}, "notes_on_the_results": {"notes": ["By Löwdin's projections, I1's p orbital along the axis of Vzz holds 1.14 electrons, and the two across it 0.83 each on average; I2's p orbital along the axis of Vzz holds 1.14 electrons, and the two across it 0.83 each on average; I4's p orbital along the axis of Vzz holds 1.12 electrons, and the two across it 0.85 each on average. These counts move charge from anions to cations, so they compare only between sites with like neighbours, and to about 0.03 electron. In our tests such counts followed large changes of a gradient, but not always those of about 10%.", "Where the asymmetry is near 1, Vzz's sign and axis say little.", "The remaining notes are on the crystal's structure and ground state.", "The ground state's band edges weren't searched for again with spin–orbit coupling, so its gap with that may be too wide."]}, "run_times": {"this_property": ["r²SCAN single point with electric field gradients (48 atoms, 72 k-points): 51 s on 16 vCPUs (AMD EPYC).", "r²SCAN single point (48 atoms, 72 k-points): 1.8 min on 16 vCPUs (Intel Xeon).", "Together these used 43 vCPU-minutes."]}}